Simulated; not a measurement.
{"property": "structure and energy of a dislocation's core", "host": "Si", "host_structure": "diamond-cubic", "dislocation": "90° Shockley partial", "burgers_vector": "1/6⟨112⟩, 2.22 Å long", "line": "⟨110⟩", "glide_plane": "{111}", "form": "glide set, with the double-period reconstruction", "series": "The 90° Shockley partial by host and by form, and the dislocations of Si.", "cell": "A periodic cell of 288 atoms, 7.7 Å long along the line, has two straight dislocations of opposite sign, joined by a ribbon of intrinsic stacking fault. Each lies 19 Å from the nearest other, and the cell was strained to cancel its mean stress, except along the line.", "method": "Plane-wave PAW DFT, at 0 K, with no vibrations or spin–orbit coupling. Every run has a cutoff of 330 eV (the middle of its fade, and below the program's default for many elements) and Gaussian smearing of 0.01 eV. r²SCAN relaxed the structures, at its own lattice. The values in HSE06 and a dielectric-dependent r²SCAN hybrid (8.5% exact exchange, which is 1/ε∞ in r²SCAN) are single points on those. Each supercell's energy follows the DFT code's search for lower electronic states, magnetic ones included. Forces are under 0.005 eV/Å on a 1×1×2 k-mesh that is shifted by a quarter step. The final energies and bands are on Γ-centred meshes, of 1×1×6 in r²SCAN, and 1×1×4 in HSE06 and the dielectric-dependent r²SCAN hybrid.", "search": "Classical potentials, fitted to other crystals of this sort or to this one, relaxed 708 starts from elasticity, some after heating. DFT relaxed 3 of their low or well-known forms. The learned potential PET-MAD then relaxed 320 random leaps from the lowest, and DFT relaxed 2 of its other forms. Only neutral cells of this period were tried.", "definition": "Energies are for each Å of one dislocation, as the mean of the two. The excess is over the same atoms in the perfect crystal, and depends on this cell. The core's energy is that less the array's anisotropic elastic energy and the fault's, such that a lone dipole of width d along x has 2 E_core + 2 K ln(d/b) + γd. So it depends on the choice of b as the core's radius. The excess volume is the cell's over the crystal's for the same atoms, at the crystal's length along the line. Forms are compared by the core's energy, with r²SCAN's elastic and fault energies in every method.", "known_errors": "This kind of calculation missed its check against measurements. Only 4 of 11 HSE06 level depths were within a factor of 1.5 (median error 61%), and those of partials in CdTe, ZnSe and GaN, which charge each other in these cells, were 680–850% too deep. r²SCAN matched 9 of 11 imaged forms, no better than guessing, missing AlN's edge and GaN's mixed core. Two spacings in CdTe were 1% and 11% too wide. Energies and bond lengths are unchecked. For the lowest forms of 12 partials and Lomer dislocations, a cell with 1.8 times the atoms changed the core's energy by 0.005 eV/Å (2%) on average, and the array's HSE06 gap by 0.05 eV (5%). Split and metallic cores can change several times as much. In 19 random cases, twice as many leaps from another seed found a lower form twice, by up to 0.015 eV/Å (4%), and once missed the first search's, by 0.07 eV/Å (12%). In 58 tests of r²SCAN, PBEsol and RPBE on small cells, these settings gave forces within 0.5% of those at 600 eV with the default cores.", "doubts": ["Some of these results are doubtful; see the notes after them."], "excess_energy_eV_per_ang": {"r²SCAN": 0.54, "HSE06": 0.541, "dielectric-dependent r²SCAN hybrid": 0.554}, "agreement": "They span 0.014 eV/Å, or 3% of their mean size.", "in_r²SCAN": {"core_energy_eV_per_ang": 0.067, "elastic_energy_eV_per_ang": 0.44, "prefactor_K_eV_per_ang": 0.214, "fault_energy_mJ_per_m2": 54, "excess_volume_ang3_per_ang": 0.2, "crystal": {"lattice_ang": {"a": 5.444}, "stiffness_GPa": {"C11": 167, "C12": 61, "C44": 81}}}, "forms": {"energy_over_r²SCAN's_lowest_form_eV_per_ang": {"glide set, with the double-period reconstruction": {"r²SCAN": 0.0, "HSE06": 0.0, "dielectric-dependent r²SCAN hybrid": 0.0}, "glide set, with the single-period reconstruction": {"r²SCAN": 0.058, "HSE06": 0.059, "dielectric-dependent r²SCAN hybrid": 0.059}}, "agreement": "No method puts another form more than 0.005 eV/Å below r²SCAN's lowest.", "starts_that_gave_no_form_of_their_own": {"glide set, unreconstructed": "It became like the form: glide set, with the single-period reconstruction."}}, "Kohn_Sham_levels": {"about": "In eV above the perfect crystal's valence edge, as the potential at the atoms farthest from the cores places it, and at the mesh's k-points. Each lowest_empty_level includes any fall that r²SCAN finds on a mesh with 3×3 points across the line, which catches valleys away from Γ. They include the shifts from the array's strain and its fault. Where has_gap is false, bands overlap or are partly filled. bands has up to four filled and four empty ones that reach into the gap (in a magnetic cell each is one spin's), each as its lowest and highest level, its filling, and at its end nearest mid-gap its shares within 2.3 bonds of each core (where an even spread gives 0.11).", "r²SCAN": {"crystal's_gap": 0.77, "highest_filled_level": 0.07, "lowest_empty_level": 0.59, "has_gap": true}, "HSE06": {"crystal's_gap": 1.15, "highest_filled_level": 0.09, "lowest_empty_level": 0.97, "has_gap": true, "bands": [[-0.33, 0.09, 1.0, 0.11, 0.11], [0.97, 1.53, 0.0, 0.08, 0.08]]}, "dielectric-dependent r²SCAN hybrid": {"crystal's_gap": 1.14, "highest_filled_level": 0.08, "lowest_empty_level": 0.96, "has_gap": true}}, "structure_in_r²SCAN": {"about": "z is along the line, and y normal to {111}. The atoms nearest to a core are given as element, x, y and z in Å from its middle, and Löwdin charge in e (less the cell's mean). Atoms count as bonded within 1.2 times the crystal's bond.", "cell_ang": [[18.86, -18.91, 0.01], [21.06, 18.91, -0.02], [0.0, 0.0, 7.7]], "one of the two cores": {"period_ang": 7.7, "in_7.70_ang_of_line": {"rings_of_3_4_5_or_7_atoms": {"5": 4, "7": 8}, "atoms_without_their_four_usual_neighbours": {}}, "shortest_and_longest_bonds_ang": {"Si–Si": [2.31, 2.46]}, "least_and_greatest_bond_angle_deg": [94, 134], "least_and_greatest_Voronoi_volume_percent_over_the_crystal's": [-5.9, 6.6], "atoms": ["Si -0.58 -0.49 4.54 0.00", "Si 0.65 -0.48 0.67 0.01", "Si -0.68 0.47 2.33 0.00", "Si 0.74 0.50 6.18 -0.01", "Si 0.11 -2.72 0.17 -0.02", "Si -0.02 -2.74 4.03 -0.01", "Si -0.10 2.78 2.04 -0.01", "Si 0.15 2.81 5.90 0.00", "Si -2.79 -0.48 5.53 -0.02", "Si -2.88 -0.30 1.89 0.00", "Si 2.85 -0.47 1.67 -0.02", "Si 2.93 -0.30 5.72 0.00", "Si 1.09 -3.55 5.91 0.01", "Si 1.09 -3.56 2.10 0.01", "Si -1.16 3.55 3.99 0.00", "Si -3.71 0.46 7.55 0.01", "Si -1.15 3.56 0.06 0.01", "Si 3.76 0.47 3.69 0.01", "Si -3.97 0.50 3.78 0.00", "Si -2.10 -3.46 0.04 0.01", "Si 4.03 0.50 7.61 0.00", "Si -3.13 -2.65 1.97 -0.01", "Si 2.25 3.52 1.94 0.00", "Si 3.22 -2.66 5.79 -0.01", "Si -2.16 -3.60 3.87 0.00", "Si -3.19 -2.77 5.78 -0.01", "Si 3.26 -2.76 1.94 -0.01", "Si 2.37 3.64 5.80 0.01", "Si -3.46 2.82 7.68 0.00"]}}, "notes_on_the_results": {"doubts": ["In HSE06 the lowest form narrows the gap by 61% more than the 0.17 eV measured on split dislocations (as quoted by Brohl et al., 1990), and its empty level is 121% deeper than the measured 0.082 eV (a median, mostly from Seibt et al., 2009)."]}, "run_times": ["r²SCAN relaxations of a clean dipole's atoms and cell, in the DFT code, 4 runs (288 atoms): 327 to 420 s each on 16 vCPUs (AMD EPYC).", "r²SCAN band edges of a clean dipole, in the DFT code, 2 runs (288 atoms): 33 to 46 s each on 16 vCPUs (AMD EPYC).", "r²SCAN band edges of a clean dipole, in the DFT code (288 atoms): 19 s on one H100.", "r²SCAN single point of a clean dipole, with a search for lower electronic states, in the DFT code (288 atoms): 248 s on 16 vCPUs (AMD EPYC).", "HSE06 single point of a clean dipole, with a search for lower electronic states, in the DFT code (288 atoms): 27 s on one H200.", "dielectric-dependent r²SCAN hybrid single point of a clean dipole, with a search for lower electronic states, in the DFT code (288 atoms): 44 s on one H100.", "r²SCAN relaxations of the stacking fault alone, in the DFT code (12 atoms): 46 s on 8 vCPUs (AMD EPYC).", "a search for other forms of the cores, with the learned potential PET-MAD, 2 runs (288 atoms): 432 to 505 s each on 16 vCPUs (AMD EPYC, Intel Xeon).", "r²SCAN single point of the perfect supercell, with a search for lower electronic states, in the DFT code (288 atoms): 178 s on 16 vCPUs (AMD EPYC).", "HSE06 single point of the perfect supercell, with a search for lower electronic states, in the DFT code (288 atoms): 26 s on one H200.", "dielectric-dependent r²SCAN hybrid single point of the perfect supercell, with a search for lower electronic states, in the DFT code (288 atoms): 37 s on one H200."]}